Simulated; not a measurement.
{"film": "amorphous In–Ga–Zn oxide (In:Ga:Zn = 1:3:6)", "defect": "one H in an oxygen vacancy", "method": "Plane-wave PAW DFT in VASP 6.6.1, with the potentials In_d, Ga_d_GW, Zn, O and H, at 450 eV, in a periodic amorphous cell of about 72 metal atoms, made self-consistent at the one k-point (¼, ¼, ¼). Each run begins with a rough one in PBEsol, which in a charged cell gives a BRMIX warning, as it starts from neutral atoms. Every run is a single point at a structure that r²SCAN relaxed in our DFT code, in a cell that a learned potential had quenched. A defect's structure is a minimum from a search about one site. It needn't be the lowest there, nor its charge the stable one. The cell has one defect for about 100 O, and a uniform background cancels any charge. Its O are matched to the perfect film's by the least movement, which also names any vacant site, and a distance from the defect is from the nearest of that site and its H. r²SCAN and LAK are meta-GGAs, and HSE06 is a screened hybrid. A hyperfine coupling, as ESR or ENDOR sees it, is between the cell's one unpaired electron and a nucleus, with the atoms at rest, scalar relativity and no spin–orbit coupling. It has an isotropic (Fermi contact) part and a dipolar one, and its principal values include both. The core's polarisation is included for O, and left out for the metals. The nuclear g-factors are 5.586 for ¹H, −0.758 for ¹⁷O, 1.231 for ¹¹⁵In, 1.344 for ⁶⁹Ga and 0.350 for ⁶⁷Zn, from PySCF's table. An atom's spin is that within its own sphere, so the atoms' spins add up to less than one, and H's small sphere holds only about 37% of a neutral H atom's. The spread is the share of the atoms over which the spin lies, by the participation ratio of their spins' sizes. The pattern's standard deviation is that in field of all the ESR lines together, resolved splittings included, from the couplings of all the cell's In, Ga and H, taken as those isotopes, over all directions, at a g of 2 and in a much greater field. It isn't one line's width, and where one nucleus gives most of it, ESR may see separate lines. In, Ga and Zn count as bonded to O within 2.65, 2.35 and 2.5 Å, and to H within 2.45, 2.2 and 2.25, and H to O within 1.3.", "film's_making": "The film is modelled by 8 cubic, periodic and stoichiometric cells of 154 atoms, with no surface and no hydrogen of their own. A learned potential cooled each from a melt, at 10 K/ps from 1,900 to 700 K, at no pressure. r²SCAN relaxed the cells to zero pressure, though a cube keeps a shear stress of about 1 GPa, and aged them: it put a vacancy (neutral, and +2) or a proton at each O, or a hydride beside each metal atom, relaxed, undid that and relaxed again, and kept any form that was over 0.04 eV lower with no O–O or metal–metal bond. A wider search can still find lower ones. A sputtered or ALD film isn't made so, and its structure may differ.", "known_errors": "Such a form is almost never the stable one, and many sites have none. Of about 2,100, 99% lay over the mean of the two neighbouring charges in HSE06, and a neutral H atom by 1.7 to 3.2 eV. In eight small radicals in r²SCAN, each element's largest principal values were on average within 3% of those of PySCF with all electrons. In another, whose spin lies in a p orbital of O, r²SCAN's isotropic part there was 50% too large, and HSE06's 4%. At a Zn with spin in its d shell, the core's term that is left out can exceed the isotropic coupling. In six defects' cells in r²SCAN, four k-points moved the largest isotropic coupling by at most 3%, though in three the gap closed, so a larger cell, which wasn't tried, might not hold the electron so. LAK's and HSE06's values are at r²SCAN's structure, and would differ at their own. No second code has repeated a film.", "lab_check": "Against the largest principal values at ten nuclei, of interstitial Zn in ZnSe, H in CaF₂, muonium in MgO and the radicals ZnH, GaO and InO, HSE06's median miss was 5%, with eight within 30%, which passes our bars of 15% and three quarters. r²SCAN's was 5%, and LAK's 6%. But the only Ga and In among them, in GaO and InO, were 46 and 68% too small in HSE06, 30 and 44% in r²SCAN, and 10 and 12% in LAK. We found no measured coupling of a vacancy, or in a film.", "series": "Hyperfine couplings: single H atoms in oxygen vacancies in amorphous In–Ga–Zn oxide (In:Ga:Zn = 1:3:6)", "cell": {"name": "cell 5, site 106", "atoms_with_no_defect": "In7 Ga21 Zn42 O84", "side_Å": 12.36, "film's_density_g/cm³": 5.44}, "charge": "0", "hydrogen_is": "H on metal", "metals_about_the_vacant_site_in_the_perfect_film": "GaZn3", "atoms_within_4_Å_of_the_defect_or_described_below,_by_their_numbers_in_this_cell,_xyz_in_Å": "the vacant site: 0.37 0.04 0.01; H 153: 0.00 0.00 0.00; Ga 24: -0.99 0.83 -0.91; Zn 28: 0.70 -1.87 -0.31; Zn 29: 0.90 0.44 1.87; O 92: 1.59 -1.30 1.20; O 110: 2.39 1.37 0.85; Zn 67: 1.74 2.06 -0.89; O 118: 0.20 1.72 -2.12; O 114: -1.91 1.92 0.26; O 147: -2.15 -0.23 -1.85; O 93: -0.75 -2.43 -1.48; In 3: 3.57 -0.39 0.61; O 86: 3.18 -0.87 -1.44; O 129: 0.25 2.21 2.57; O 111: -1.90 -0.38 2.82; Zn 51: -0.77 3.16 1.21; O 133: -2.69 -2.26 0.60; O 79: 0.95 3.59 0.14; Zn 30: -2.73 -1.97 -1.29; Ga 11: -0.49 -1.40 3.56; O 126: 0.83 -0.12 3.86; O 103: 1.67 -3.45 -1.13; Zn 52: 0.95 -3.51 2.75; Zn 58: -2.35 0.91 4.15; O 149: -1.23 -2.17 5.07; O 71: -0.64 -4.45 2.19", "electrons": "one more than O²⁻, OH⁻, H⁻ and H₂ need", "spin's_spread": {"r²SCAN": 0.045, "LAK": 0.042, "HSE06": 0.038}, "atom_with_the_most_spin_in_its_sphere": {"r²SCAN": "Ga 11", "LAK": "Ga 11", "HSE06": "Ga 11"}, "nuclei,_which_are_any_H_and_the_atoms_with_the_most_spin_or_contact_density": [{"nucleus": "¹H of atom 153", "neighbours_(and_how_many_O_each_metal_has)": "Ga at 1.58 Å (3 O), Zn at 2.02 Å (3 O), Zn at 2.12 Å (4 O); nearest O at 2.38 and 2.72 Å", "spin_in_s,_p_and_d": {"r²SCAN": "0.001 0.000 0.000", "LAK": "0.001 0.000 0.000", "HSE06": "0.001 0.000 0.000"}, "isotropic_coupling_MHz": {"r²SCAN": 3.1, "LAK": 2.4, "HSE06": 2.4}, "principal_values_MHz": {"r²SCAN": [2.0, 2.2, 5.1], "LAK": [1.3, 1.5, 4.5], "HSE06": [1.3, 1.4, 4.5]}}, {"nucleus": "⁶⁹Ga of atom 11", "neighbours": "O at 1.84, 1.86 and 1.90 Å; nearest metal Zn at 2.68 Å", "from_the_defect_Å": 3.86, "in_the_perfect_film": "O at 1.83, 1.83, 1.88 and 1.88 Å; nearest metal Zn at 2.74 Å", "moved_from_there_Å": 0.31, "spin_in_s,_p_and_d": {"r²SCAN": "0.109 0.109 0.008", "LAK": "0.117 0.113 0.007", "HSE06": "0.117 0.116 0.011"}, "isotropic_coupling_MHz": {"r²SCAN": 2127, "LAK": 2277, "HSE06": 2244}, "principal_values_MHz": {"r²SCAN": [2055, 2057, 2269], "LAK": [2199, 2199, 2433], "HSE06": [2167, 2168, 2396]}}, {"nucleus": "¹⁷O of atom 149", "neighbours_(and_how_many_O_each_metal_has)": "Ga at 1.84 Å (3 O), Ga at 1.93 Å (5 O), In at 2.14 Å (5 O)", "from_the_defect_Å": 5.65, "in_the_perfect_film": "Ga at 1.83 Å (4 O), Ga at 1.97 Å (5 O), In at 2.10 Å (5 O)", "moved_from_there_Å": 0.36, "spin_in_s,_p_and_d": {"r²SCAN": "0.006 0.078 0.000", "LAK": "0.006 0.081 0.000", "HSE06": "0.006 0.078 0.000"}, "isotropic_coupling_MHz": {"r²SCAN": -52.0, "LAK": -55.8, "HSE06": -52.3}, "principal_values_MHz": {"r²SCAN": [-36.1, -36.8, -83.2], "LAK": [-40.4, -41.0, -86.0], "HSE06": [-36.0, -36.8, -84.1]}}, {"nucleus": "⁶⁷Zn of atom 52", "neighbours": "O at 1.93, 1.95 and 2.09 Å; nearest metal Ga at 2.68 Å", "from_the_defect_Å": 4.52, "in_the_perfect_film": "O at 1.98, 2.04, 2.05, 2.10 and 2.35 Å; nearest metal Zn at 2.96 Å", "moved_from_there_Å": 0.44, "spin_in_s,_p_and_d": {"r²SCAN": "0.010 0.029 0.034", "LAK": "0.009 0.031 0.032", "HSE06": "0.014 0.032 0.030"}, "isotropic_coupling_MHz": {"r²SCAN": 42.5, "LAK": 35.8, "HSE06": 56.3}, "principal_values_MHz": {"r²SCAN": [29.8, 40.7, 56.9], "LAK": [22.7, 33.1, 51.4], "HSE06": [44.0, 53.3, 71.6]}}, {"nucleus": "¹⁷O of atom 71", "neighbours_(and_how_many_O_each_metal_has)": "Zn at 1.93 Å (3 O), Zn at 1.97 Å (4 O), Zn at 2.02 Å (4 O), Zn at 2.16 Å (4 O)", "from_the_defect_Å": 5.0, "in_the_perfect_film": "Zn at 1.96 Å (4 O), Zn at 1.96 Å (4 O), Zn at 2.02 Å (4 O), Zn at 2.04 Å (5 O)", "moved_from_there_Å": 0.19, "spin_in_s,_p_and_d": {"r²SCAN": "0.007 0.062 0.000", "LAK": "0.007 0.064 0.000", "HSE06": "0.007 0.058 0.000"}, "isotropic_coupling_MHz": {"r²SCAN": -59.7, "LAK": -62.0, "HSE06": -60.0}, "principal_values_MHz": {"r²SCAN": [-47.6, -47.8, -83.6], "LAK": [-50.6, -50.7, -84.7], "HSE06": [-48.6, -48.7, -82.8]}}, {"nucleus": "¹¹⁵In of atom 3", "neighbours": "O at 2.13, 2.13, 2.15, 2.16, 2.23 and 2.27 Å; nearest metal Zn at 3.07 Å", "from_the_defect_Å": 3.29, "in_the_perfect_film": "O at 2.06, 2.08, 2.11, 2.12 and 2.23 Å; nearest metal Zn at 3.19 Å", "moved_from_there_Å": 0.33, "spin_in_s,_p_and_d": {"r²SCAN": "0.002 0.001 0.001", "LAK": "0.002 0.001 0.001", "HSE06": "0.001 0.001 0.001"}, "isotropic_coupling_MHz": {"r²SCAN": 50.0, "LAK": 42.2, "HSE06": 39.5}, "principal_values_MHz": {"r²SCAN": [48.1, 48.2, 53.8], "LAK": [40.1, 40.2, 46.3], "HSE06": [37.6, 37.7, 43.1]}}, {"nucleus": "⁶⁷Zn of atom 58", "neighbours": "O at 1.88, 1.91, 1.95 and 2.32 Å; nearest metal Ga at 2.95 Å", "from_the_defect_Å": 4.86, "in_the_perfect_film": "O at 1.87, 1.90, 1.97 and 2.29 Å; nearest metal Ga at 2.91 Å", "moved_from_there_Å": 0.06, "spin_in_s,_p_and_d": {"r²SCAN": "0.002 0.001 0.000", "LAK": "0.002 0.002 0.000", "HSE06": "0.002 0.001 0.000"}, "isotropic_coupling_MHz": {"r²SCAN": 9.5, "LAK": 8.6, "HSE06": 8.0}, "principal_values_MHz": {"r²SCAN": [9.2, 9.3, 10.2], "LAK": [8.2, 8.3, 9.3], "HSE06": [7.6, 7.7, 8.6]}}], "ESR_pattern's_standard_deviation_mT": {"whole": {"r²SCAN": 85.3, "LAK": 91.2, "HSE06": 89.9}, "without_the_nucleus_that_adds_most": {"r²SCAN": 6.2, "LAK": 5.6, "HSE06": 5.2}}, "run_times": ["r²SCAN single point with spin, and hyperfine couplings, in VASP (154 atoms): 1,681 s on 16 vCPUs (AMD EPYC).", "LAK single point with spin, and hyperfine couplings, in VASP (154 atoms): 2,070 s on 16 vCPUs (AMD EPYC).", "HSE06 single point with spin, and hyperfine couplings, in VASP (154 atoms): 3,788 s on 32 vCPUs (AMD EPYC)."]}